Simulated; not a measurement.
{"step": "CH3N(CH3)CCH2* → CH3N(CH3)CCH* + H*", "face": "NiAl(110)", "about": "Part of a network of reactions for the thermal atomic layer deposition of NiAl on itself. The slab was cut from the crystal at rev-vdW-DF2's lattice (a = 2.881 Å), and is 6.2 Å thick, with its lowest 50% of atoms held and Al and Ni outermost. In rev-vdW-DF2 it had the lowest surface energy of 8 endings of 5 low-index faces that aren't polar, each in its smallest cell, at chemical potentials midway between those of the film's equilibria with its two neighbouring solids. In rev-vdW-DF2's tests of this slab with Cl, CO and an adatom, a finer k-mesh than the energies' moved an energy of adsorption by up to 0.02 eV (1.2%), a wider cell (where the site was the same) by 0.01 eV (1.1%), and more held layers by 0.04 eV (2.9%), where the percentages are of those energies' mean size.", "method": "Plane-wave PAW DFT in our DFT code. rev-vdW-DF2 made the structures and vibrations, from starts that learned potentials proposed, and r²SCAN+rVV10, optB88-vdW and RPBE are single points on those structures. optB88-vdW is close kin to rev-vdW-DF2, so their agreement shows little, and RPBE has no dispersion, so it binds large fragments too weakly. A star marks what is adsorbed. Each fragment is alone in its cell on a clean face, where a film that grows is crowded and rough. Energies are electronic, with no zero-point energy unless they say so. The slab is Al32Ni32, with its lowest 32 atoms held, in a cell of 0.94 nm² by 25 Å, with a dipole correction. Its k-mesh is 2×2 shifted for structures and 3×3 for energies, which are extrapolated from a Gaussian smearing of 0.2 eV. Each energy had a search for lower electronic states. rev-vdW-DF2's also tested for a magnet, and the other methods have spin only where it found one. Wavenumbers are with the slab held still, so by the reduced mass the stretch of a bond to one of its atoms is too low, by up to about half where that atom is much the lighter. Reactants and products are each at their lowest found, and apart, from runs that aren't among those timed here. Atoms count as bonded within 1.22 times the sum of their covalent radii plus 0.1 Å, and hollows of different stacking aren't told apart.", "search": "The learned potential PET-MAD began 18 scans and 40 guesses with the bonds half made, and refined the lowest, which it also tried at 24 other places. Another learned potential climbed from 32 copies of the lowest tops. DFT tried 4 of the lowest paths, and a lower one may exist. Moves between sites and conformers are taken to be faster than the step. One calculator jumped between all these structures, which is the likely cause of any warning on its trajectory's energy.", "known_errors": ["Against 15 barriers of small molecules on Ru, Rh, Ir and NiAl, derived from measurements (three are those of functionals that match molecular beams, one of them RPBE), the mean absolute error was 0.41 eV (46% of the mean size) in rev-vdW-DF2, 0.50 (55%) in r²SCAN+rVV10, 0.35 (39%) in optB88-vdW and 0.16 (18%) in RPBE. On average rev-vdW-DF2 put the 7 from the gas 0.56 eV (77%) too low, the 5 splittings on the surface 0.29 eV (31%) too low and the 3 recombinations 0.28 eV (22%) too high. In rev-vdW-DF2, 29 differences between them of over 0.2 eV (0.87 on average) were 58% off, and 86% had the right sign. So rev-vdW-DF2 missed our pass mark (0.2 eV and 25%, with differences under 50% off and 85% right in sign). RPBE met it. Trends between faces are barely tested. No measured case had a halogen, a precursor or a large ligand, or was on Mo or a silicide.", "A random 162 steps were searched again on PET-MAD alone, about three times as hard and from another seed. In rev-vdW-DF2 its top was over 0.1 eV lower (about 14% of a typical barrier) in 24, and that much higher in 11. Only 10 of the lower ones were converged saddles that lead to the products, and those were at most 0.5 eV lower.", "As a test of the program alone, VASP made r²SCAN+rVV10 single points on the same structures for 1099 steps of smaller fragments without spin. Its barriers differed from our DFT code's by a mean 0.004 eV (0.6% of their mean size), and by at most 0.03."], "outcome": "The top is a saddle that was converged on DFT's forces, with a negative curvature along its mode. DFT relaxations from its two sides gave the structures before and after it. Those could stop at 0.05 eV/Å, so either may be a shelf and no true minimum.", "top_above_the_reactants_eV": {"rev-vdW-DF2": 0.82, "r²SCAN+rVV10": 0.81, "optB88-vdW": 0.9, "RPBE": 0.69, "range": "0.21 eV, 26% of their mean size (0.09 eV without RPBE)"}, "reaction_energy_eV": {"rev-vdW-DF2": 0.16, "r²SCAN+rVV10": 0.08, "optB88-vdW": 0.22, "RPBE": -0.04, "range": "0.26 eV, 208% of their mean size (0.14 eV without RPBE)", "signs": "differ, but only by RPBE's"}, "rates": {"about": "By transition-state theory, at kT/h over the highest in free energy of the top and the two sides, with no tunnelling, diffusion or count of equivalent paths. Where two fragments meet, a constant is per site, and is to be multiplied by both coverages. The adsorbate's atoms vibrate harmonically on a rigid slab, with imaginary modes and those under 50 cm⁻¹ raised to that, which understates the entropy of what is loosely bound.", "°C": [200, 300, 400], "forward": {"rev-vdW-DF2_zero_point_change_to_the_top_eV": -0.18, "rev-vdW-DF2_prefactor_over_the_top_at_300_°C_per_s": "1.3e+14", "log10_rate_constant_per_s": {"rev-vdW-DF2": [7.2, 8.5, 9.4], "r²SCAN+rVV10": [7.2, 8.5, 9.4], "optB88-vdW": [6.3, 7.7, 8.8], "RPBE": [8.5, 9.6, 10.4], "range": [2.2, 1.9, 1.6], "range_without_RPBE": [0.9, 0.8, 0.6]}}, "backward": {"rev-vdW-DF2_zero_point_change_to_the_top_eV": -0.01, "rev-vdW-DF2_prefactor_over_the_top_at_300_°C_per_s": "4.1e+12", "log10_rate_constant_per_s": {"rev-vdW-DF2": [5.6, 6.9, 7.7], "r²SCAN+rVV10": [4.8, 6.2, 7.2], "optB88-vdW": [5.4, 6.7, 7.6], "RPBE": [4.8, 6.2, 7.2], "range": [0.8, 0.7, 0.5], "range_without_RPBE": [0.8, 0.7, 0.5]}}}, "in_rev-vdW-DF2": {"apart": {"CH3N(CH3)CCH2*": "C to 1 Ni; C to 1 Al and 1 Ni; N to 1 Al", "CH3N(CH3)CCH*": "C to 1 Al and 2 Ni; C to 1 Al and 1 Ni", "H*": "H to 1 Al and 2 Ni"}, "along_the_path": {"before": {"eV_against_the_top_on_the_structures_mesh": -0.33, "parting_C1–H2_Å": 1.16, "bonded": "C to 1 Al and 2 Ni; H to 1 Ni; C to 1 Al and 1 Ni"}, "top": {"eV_against_the_top_on_the_structures_mesh": 0.0, "parting_C1–H2_Å": 1.64, "bonded": "C to 1 Al and 2 Ni; H to 1 Ni; C to 1 Al and 1 Ni"}, "after": {"eV_against_the_top_on_the_structures_mesh": -0.66, "parting_C1–H2_Å": 3.1, "bonded": "C to 1 Al and 2 Ni; H to 1 Al and 2 Ni; C to 1 Al and 1 Ni"}}, "at_the_top": {"bonds_to_the_slab_Å": {"C1–Ni(s)": [2.04, 2.16], "C1–Al(s)": [2.18], "H2–Ni(s)": [1.49], "C4–Al(s)": [2.03], "C4–Ni(s)": [2.17]}, "own_bonds_Å": {"C1–C4": 1.44, "C4–N5": 1.37, "N5–C6": 1.45, "N5–C10": 1.46}, "bader_charge_e": -1.14, "bader_charges_e": {"C1": -0.64, "C4": -0.17, "N5": -1.07, "C6": 0.33, "C10": 0.33}, "work_function_eV": {"clean": 4.89, "with_it": 3.77}, "d_band_centre_of_the_bonded_atoms_when_clean_eV": -1.53, "largest_move_of_a_slab_atom_Å": 0.25, "wavenumbers_cm-1": "755i 57 76 102 124 174 210 240 276 299 383 440 478 518 637 833 905 1028 1046 1067 1106 1143 1189 1241 1345 1386 1414 1421 1430 1444 1465 1912 2848 2883 2898 2960 2977 3007 3042", "structure_Å": "C1 0.00 0.00 1.30; H2 -1.23 -1.08 1.41; H3 0.58 -0.45 2.14; C4 -0.67 1.25 1.60; N5 -0.52 1.86 2.81; C6 -1.18 3.12 3.08; H7 -1.43 3.19 4.15; H8 -2.10 3.19 2.49; H9 -0.54 3.98 2.82; C10 0.63 1.56 3.66; H11 1.57 1.86 3.17; H12 0.53 2.12 4.60; H13 0.68 0.49 3.91; Al(s) 1.47 -0.86 -0.06; Ni(s) 0.70 1.53 -0.06; Ni(s) -1.08 -1.06 -0.06; Al(s) -1.98 1.58 0.10"}}, "run_times": ["a search for a fragment's poses with the learned potential PET-MAD (77 atoms): 557 s on 16 vCPUs (Intel Xeon).", "a search for a step's saddles with the learned potential PET-MAD (77 atoms): 479 s on 16 vCPUs (AMD EPYC).", "rev-vdW-DF2 search for a saddle and its ends in our DFT code, with the learned potential PET-MAD choosing the steps, 2 runs (77 atoms): 258 to 445 s each on 16 vCPUs (AMD EPYC).", "rev-vdW-DF2 relaxation of a slab in our DFT code (64 atoms): 23 s on 16 vCPUs (AMD EPYC).", "rev-vdW-DF2 single point on a slab in our DFT code, with a search for lower electronic states, 3 runs (64 to 77 atoms): 12 to 466 s each on 16 vCPUs (AMD EPYC, Intel Xeon).", "r²SCAN+rVV10 single point on a slab in our DFT code, with a search for lower electronic states, 2 runs (64 to 77 atoms): 68 to 113 s each on 16 vCPUs (AMD EPYC).", "optB88-vdW single point on a slab in our DFT code, with a search for lower electronic states, 2 runs (64 to 77 atoms): 25 to 35 s each on 16 vCPUs (AMD EPYC).", "RPBE single point on a slab in our DFT code, with a search for lower electronic states, 2 runs (64 to 77 atoms): 17 to 22 s each on 16 vCPUs (AMD EPYC).", "searches for saddles and their ends with a learned potential, and not DFT (77 atoms): 22 s on one shared H100.", "rev-vdW-DF2 force constants of an adsorbate by finite differences in our DFT code, 3 runs (77 atoms): 244 to 733 s each on 16 vCPUs (AMD EPYC, Intel Xeon)."]}